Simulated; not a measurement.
{"formula": "Tl2Sn2S3", "space_group": "C2/c", "property": "infrared spectrum", "method": {"name": "r²SCAN+rVV10, from the harmonic vibrations at Γ and the Born charges, with the response to a field in r²SCAN", "program": "dft", "known_error": "In our tests of r²SCAN on 200 measured infrared and Raman lines of 41 crystals, half of the frequencies were within 1.6% and nine in ten within 7%, soft ones worst, but no intensity was compared with a measurement."}, "notes": ["By symmetry, the optical modes are 10Ag + 11Bg, seen in Raman spectra alone; and 9Au + 9Bu, seen in infrared spectra alone.", "Only a few kinds of bond are examined in naming a mode's motion, so it may also stretch others.", "The lines are at their harmonic, transverse frequencies. Stability away from Γ wasn't calculated. Intensities are areas, averaged over directions and for a mole of the formula as it's written. A relative one has the largest as 100, and is null where symmetry forbids the line. Brackets give the direction of the field that is absorbed. Only the main shares of the kinetic energy are given.", "The values leave out spin–orbit coupling.", "The remaining notes are on the crystal's structure and ground state.", "Without spin–orbit coupling, a narrow gap in r²SCAN+rVV10 of a compound of Sb, Te, Hg or Tl can be too wide as well as too narrow."], "caution": "Some of these results are doubtful; see the notes after them.", "values": {"infrared_active_lines": 18, "strongest_line_cm-1": 28, "its_intensity_km_per_mol": 598, "total_intensity_km_per_mol": 3924, "highest_polar_longitudinal_frequency_cm-1": 300, "lines": [{"frequency_cm-1": 28, "symmetry": "Bu (⊥ b)", "relative_intensity": 100, "raman_active": false, "kinetic_energy": "Tl 61%, S 24%, Sn 15%"}, {"frequency_cm-1": 33, "symmetry": "Ag", "relative_intensity": null, "raman_active": true, "kinetic_energy": "Tl 90%"}, {"frequency_cm-1": 34, "symmetry": "Bg", "relative_intensity": null, "raman_active": true, "kinetic_energy": "Tl 90%"}, {"frequency_cm-1": 36, "symmetry": "Ag", "relative_intensity": null, "raman_active": true, "kinetic_energy": "Tl 90%"}, {"frequency_cm-1": 41, "symmetry": "Au (∥ b)", "relative_intensity": 0, "raman_active": false, "kinetic_energy": "Tl 85%"}, {"frequency_cm-1": 42, "symmetry": "Bg", "relative_intensity": null, "raman_active": true, "kinetic_energy": "Tl 78%, Sn 20%"}, {"frequency_cm-1": 43, "symmetry": "Bu (⊥ b)", "relative_intensity": 10, "raman_active": false, "kinetic_energy": "Sn 48%, Tl 42%"}, {"frequency_cm-1": 46, "symmetry": "Bg", "relative_intensity": null, "raman_active": true, "kinetic_energy": "Sn 79%"}, {"frequency_cm-1": 47, "symmetry": "Ag", "relative_intensity": null, "raman_active": true, "kinetic_energy": "Sn 68%, Tl 28%"}, {"frequency_cm-1": 48, "symmetry": "Au (∥ b)", "relative_intensity": 0, "raman_active": false, "kinetic_energy": "Tl 93%"}, {"frequency_cm-1": 55, "symmetry": "Au (∥ b)", "relative_intensity": 2, "raman_active": false, "kinetic_energy": "Sn 67%, Tl 25%"}, {"frequency_cm-1": 56, "symmetry": "Bg", "relative_intensity": null, "raman_active": true, "kinetic_energy": "Tl 88%"}, {"frequency_cm-1": 59, "symmetry": "Ag", "relative_intensity": null, "raman_active": true, "kinetic_energy": "Tl 58%, Sn 35%"}, {"frequency_cm-1": 59, "symmetry": "Bu (⊥ b)", "relative_intensity": 88, "raman_active": false, "kinetic_energy": "S 48%, Tl 38%"}, {"frequency_cm-1": 67, "symmetry": "Au (∥ b)", "relative_intensity": 16, "raman_active": false, "kinetic_energy": "Sn 55%, Tl 32%"}, {"frequency_cm-1": 70, "symmetry": "Bu (⊥ b)", "relative_intensity": 57, "raman_active": false, "kinetic_energy": "Sn 48%, Tl 32%, S 20%"}, {"frequency_cm-1": 77, "symmetry": "Bg", "relative_intensity": null, "raman_active": true, "kinetic_energy": "Sn 68%, Tl 20%"}, {"frequency_cm-1": 84, "symmetry": "Bg", "relative_intensity": null, "raman_active": true, "kinetic_energy": "Sn 74%, S 17%"}, {"frequency_cm-1": 87, "symmetry": "Ag", "relative_intensity": null, "raman_active": true, "kinetic_energy": "Sn 72%, S 20%"}, {"frequency_cm-1": 101, "symmetry": "Ag", "relative_intensity": null, "raman_active": true, "kinetic_energy": "Sn 63%, Tl 24%"}, {"frequency_cm-1": 105, "symmetry": "Bu (⊥ b)", "relative_intensity": 20, "raman_active": false, "kinetic_energy": "Sn 72%, S 16%"}, {"frequency_cm-1": 110, "symmetry": "Au (∥ b)", "relative_intensity": 0, "raman_active": false, "kinetic_energy": "Sn 81%"}, {"frequency_cm-1": 154, "symmetry": "Bu (⊥ b)", "relative_intensity": 52, "raman_active": false, "kinetic_energy": "S 90%"}, {"frequency_cm-1": 162, "symmetry": "Au (∥ b)", "relative_intensity": 37, "raman_active": false, "kinetic_energy": "S 92%"}, {"frequency_cm-1": 166, "symmetry": "Ag", "relative_intensity": null, "raman_active": true, "kinetic_energy": "S 95%"}, {"frequency_cm-1": 167, "symmetry": "Bg", "relative_intensity": null, "raman_active": true, "kinetic_energy": "S 90%"}, {"frequency_cm-1": 176, "symmetry": "Bg", "relative_intensity": null, "raman_active": true, "kinetic_energy": "S 92%"}, {"frequency_cm-1": 196, "symmetry": "Bu (⊥ b)", "relative_intensity": 86, "raman_active": false, "kinetic_energy": "S 93%", "motion": "stretches Sn–S"}, {"frequency_cm-1": 197, "symmetry": "Ag", "relative_intensity": null, "raman_active": true, "kinetic_energy": "S 94%", "motion": "stretches Sn–S"}, {"frequency_cm-1": 205, "symmetry": "Au (∥ b)", "relative_intensity": 12, "raman_active": false, "kinetic_energy": "S 95%", "motion": "stretches Sn–S"}, {"frequency_cm-1": 216, "symmetry": "Bg", "relative_intensity": null, "raman_active": true, "kinetic_energy": "S 94%", "motion": "stretches Sn–S"}, {"frequency_cm-1": 227, "symmetry": "Bu (⊥ b)", "relative_intensity": 95, "raman_active": false, "kinetic_energy": "S 85%", "motion": "stretches Sn–S"}, {"frequency_cm-1": 240, "symmetry": "Bg", "relative_intensity": null, "raman_active": true, "kinetic_energy": "S 89%", "motion": "stretches Sn–S"}, {"frequency_cm-1": 249, "symmetry": "Ag", "relative_intensity": null, "raman_active": true, "kinetic_energy": "S 80%, Sn 20%", "motion": "stretches Sn–S"}, {"frequency_cm-1": 254, "symmetry": "Au (∥ b)", "relative_intensity": 9, "raman_active": false, "kinetic_energy": "S 84%, Sn 16%", "motion": "stretches Sn–S"}, {"frequency_cm-1": 259, "symmetry": "Ag", "relative_intensity": null, "raman_active": true, "kinetic_energy": "S 82%, Sn 18%", "motion": "stretches Sn–S"}, {"frequency_cm-1": 277, "symmetry": "Au (∥ b)", "relative_intensity": 64, "raman_active": false, "kinetic_energy": "S 80%, Sn 20%", "motion": "stretches Sn–S"}, {"frequency_cm-1": 285, "symmetry": "Bu (⊥ b)", "relative_intensity": 6, "raman_active": false, "kinetic_energy": "S 89%", "motion": "stretches Sn–S"}, {"frequency_cm-1": 289, "symmetry": "Bg", "relative_intensity": null, "raman_active": true, "kinetic_energy": "S 86%", "motion": "stretches Sn–S"}]}, "structure": {"cell": {"a": 14.218, "b": 7.952, "c": 7.044, "beta": 106.02}, "sites": [["Tl", "8f", 0.1181, 0.1061, 0.015], ["Sn", "8f", 0.1202, 0.369, 0.4569], ["S", "4e", 0, 0.5877, 0.25], ["S", "8f", 0.2262, 0.4186, 0.1874]], "relaxed_in": "r²SCAN+rVV10", "starting_structure": "a calculated one from the Materials Project"}, "ground_state": {"method": "r²SCAN+rVV10", "program": "dft", "energy_above_hull_meV_per_atom": 0, "magnetic_order": "none"}, "notes_on_the_results": {"notes": ["The second strongest line, at 227 cm⁻¹, is 95% as strong as the strongest, so a small error could make them change places.", "The Born charges, as means over directions and each element's atoms, are 2.18 for Tl, 2.93 for Sn and −3.41 for S. A line's dipole needn't follow from the mean Born charges, since their principal values run from 1.74 to 2.83 for Tl, from 1.72 to 4.29 for Sn and from −4.30 to −2.67 for S."]}, "run_times": {"this_property": ["r²SCAN+rVV10 finite-difference Γ-point phonons with their ground state, 2 runs (14 atoms): 2.7 min (72 k-points) and 5.2 min (245 k-points) on 16 vCPUs (AMD EPYC).", "r²SCAN DFPT permittivity and Born charges with their ground state (14 atoms, 72 k-points, 252-point k-mesh for the density and further k-points of its own for the field's response): 2.4 min on 16 vCPUs (AMD EPYC).", "Together these used 2.7 vCPU-hours."]}}